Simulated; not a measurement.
{"formula": "AgCNO", "space_group": "R-3", "property": "relaxed structure and formation energy", "method": {"name": "r²SCAN", "program": "dft", "known_error": "On compounds other than oxides and halides in our tests, it missed measured formation enthalpies by 0.06 eV per atom and volumes by 1.6% on average. Its competing phases and elements may have used any of our builds. Put on one zero, their energies agreed within 0.13 meV per atom in nine of ten, but about one magnetic run in fifty ended in another state."}, "notes": ["A learned potential took the relaxation's first steps, and DFT finished it. No distortion of lower symmetry was looked for, except any that an order of spins or orbitals brings, so the crystal may be unstable against one.", "The hull is built from a list of measured and predicted phases of these elements, in the same method. Most of those were relaxed by a learned potential and then loosely by DFT, which in a few left the potential's cell as it was.", "In our tests the cohesive energies of 22 transition metals missed by 0.4 eV per atom on average, and a compound carries its elements' errors in proportion.", "The formation energy is relative to fcc Ag, graphite, O₂ molecules and N₂ molecules.", "A real form can lie above another if it is made at high pressure or temperature. DFT can also misrank two forms, as r²SCAN puts rutile above anatase, and hcp Co above bcc.", "r²SCAN puts Cu's and Ag's filled d levels too high, so such a compound's gap is typically 0.6 to 1.1 eV too narrow, and can close."], "values": {"formation_energy_eV_per_atom": 0.361, "energy_above_hull_meV_per_atom": 877, "cohesive_energy_eV_per_atom": 4.17, "band_gap_eV": 3.31, "gap_is_direct": false, "least_direct_gap_eV": 3.32, "density_g_per_cm3": 3.76, "volume_Å3_per_atom": 16.55, "magnetic_order": "none", "dimensions_of_bonding": 3, "is_polar": false, "nearest_neighbours_Å": {"C–N": 1.18, "O–N": 1.23, "Ag–C": 2.14}, "neighbours": {"Ag": "2 C at 2.14 and 2.15 Å (169° apart), 3 O (1 at 2.55, 1 at 2.77 and 1 at 2.92 Å) and 2 Ag at 2.81 Å", "C": "1 N at 1.18 Å and 2 Ag at 2.14 and 2.15 Å", "O": "1 N at 1.23 Å and 3 Ag (1 at 2.55, 1 at 2.77 and 1 at 2.92 Å)", "N": "1 C at 1.18 Å and 1 O at 1.23 Å (C–N–O 180°)"}, "shortest_distances_of_other_pairs_Å": {"Ag–N": 3.12}, "lowest_mixture_of_other_formulas": [{"formula": "CO2", "space_group": "Pa-3", "share_of_atoms": 0.375, "formation_energy_eV_per_atom": -1.365, "structure_is_from": "the Materials Project"}, {"formula": "N2", "space_group": "Pa-3", "share_of_atoms": 0.25, "formation_energy_eV_per_atom": -0.016, "structure_is_from": "the Materials Project"}, {"formula": "Ag", "share_of_atoms": 0.25}, {"formula": "C", "share_of_atoms": 0.125}], "energy_above_that_mixture_meV_per_atom": 877}, "measured": ["Measured at an unlisted temperature: a = 15.390 Å and c = 5.713 Å (Britton, Acta Crystallographica C, 1991; COD 2000149). The relaxed volume is 1.7% larger. In the measured cell, the relaxed fractional coordinates put every atom within 0.05 Å of its measured place.", "Measured: density 3.796 g/cm³ (trigonal, single crystal, X-ray density, X-ray diffraction).", "Measured: volume 16.27 Å³/atom (diffraction)."], "structure": {"cell": {"a": 15.58, "c": 5.669}, "sites": [["Ag", "18f", 0.0574, 0.2018, 0.0054], ["C", "18f", 0.0511, 0.8377, 0.267], ["O", "18f", 0.0537, 0.6038, 0.3231], ["N", "18f", 0.0567, 0.8112, 0.4575]], "relaxed_in": "r²SCAN", "before_relaxation": {"source": "a measured one from the Crystallography Open Database", "space_group": "R-3", "cell": {"a": 15.39, "c": 5.713}, "sites": [["Ag", "18f", 0.0592, 0.2054, 0.0041], ["C", "18f", 0.0494, 0.8377, 0.2727], ["O", "18f", 0.0556, 0.6035, 0.3293], ["N", "18f", 0.0554, 0.8127, 0.4596]]}}, "notes_on_the_results": {"notes": ["Through its 3 O, Ag shares an edge with 1 Ag, and corners with 4 Ag (Ag–O–Ag 59 to 134°). That count leaves out C and N.", "Another structure of this formula, a measured one (COD 2310529) in space group P2_1/m, lies 646 meV per atom below the crystal. That structure has a formation energy of −0.285 eV per atom and 14.9 Å³ per atom, and is listed with 8 atoms in its primitive cell. On its own mesh of k-points, that structure's gap is 3.4 eV in r²SCAN.", "No moments survive from a start with parallel spins.", "The band gap is indirect, from a point near k = (0.74, −0.23, 0.05) to a point near k = (0.17, 0.33, 0.03). At their nearest, the two edges' k-points lie 0.14 Å⁻¹ apart. The least direct gap lies at a point near k = (0.33, 0.33, 0). Here k is in the reciprocal axes of the conventional cell."]}, "run_times": {"relaxation_and_ground_state": ["r²SCAN single point (24 atoms, 28 k-points, spin-polarised): 24 s on 4 vCPUs (Intel Xeon 6975P-C).", "r²SCAN single point (24 atoms, 112 k-points): 12 s on 16 vCPUs (Intel Xeon).", "r²SCAN relaxation (24 atoms, 28 k-points, 6 steps): 7 s on 16 vCPUs (AMD EPYC 9R45).", "r²SCAN single point with band energies, 3 runs (24 atoms, 28 k-points): from 15 s (bands at 29 k-points) to 33 s (bands at 32 k-points) on 4 vCPUs (Intel Xeon 6975P-C), summing to 70 s.", "Together these used 11 vCPU-minutes."]}}